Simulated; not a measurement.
{"formula": "Ta2O5", "space_group": "Cmcm", "property": "electric field gradients and quadrupole couplings", "method": {"name": "r²SCAN", "program": "dft", "known_error": "In our tests on 74 crystals, 83 quadrupole couplings of various elements lay typically 10% from the measured ones, and within 25% four times in five, though small ones can be far off."}, "notes": ["The gradients are for atoms at rest. Vzz is the tensor's principal value of largest size. A coupling is the size of eQVzz/h, for the isotope's tabulated quadrupole moment Q (Stone, IAEA, INDC(NDS)-0833, 2021). A site's number counts its element's sites in the structure's order.", "Spin–orbit coupling is left out, which can move the gradients at and beside Ta. In our tests it moved some heavy elements' by next to nothing, and Bi's in Bi₂Se₃ by over half.", "The remaining notes are on the crystal's structure and ground state.", "In a wide-gap oxide of Ti, V, Nb, Ta, Mo or W, the gap in r²SCAN is typically 0 to 15% below the measured edge of absorption, by our tests."], "caution": "Some of these results are doubtful; see the notes after them.", "values": {"sites": {"Ta": {"Vzz_1e21_V_per_m2": -9.3, "asymmetry": 0.46, "isotope": "181Ta", "quadrupole_coupling_size_MHz": 713, "highest_NQR_line_MHz": 149}, "O1": {"Vzz_1e21_V_per_m2": -0.81, "asymmetry": 0.53, "Vzz_axis": "along b", "isotope": "17O", "quadrupole_coupling_size_MHz": 0.504, "highest_NQR_line_MHz": 0.144}, "O2": {"Vzz_1e21_V_per_m2": 1.96, "asymmetry": 0.8, "Vzz_axis": "along a", "isotope": "17O", "quadrupole_coupling_size_MHz": 1.21, "highest_NQR_line_MHz": 0.331}, "O3": {"Vzz_1e21_V_per_m2": -3.4, "asymmetry": 0.96, "Vzz_axis": "at 89° to its shortest bond (to Ta)", "isotope": "17O", "quadrupole_coupling_size_MHz": 2.11, "highest_NQR_line_MHz": 0.56}}}, "structure": {"cell": {"a": 3.805, "b": 10.021, "c": 10.308}, "sites": [["Ta", "8f", 0, 0.1319, 0.0731], ["O", "4c", 0, 0.1904, 0.25], ["O", "8f", 0, 0.0465, 0.6108], ["O", "8f", 0, 0.3206, 0.5438]], "relaxed_in": "r²SCAN", "starting_structure": "a calculated one from the Alexandria database"}, "ground_state": {"method": "r²SCAN", "program": "dft", "energy_above_hull_meV_per_atom": 79, "magnetic_order": "none"}, "notes_on_the_results": {"notes": ["By Löwdin's projections, O1's p orbital along the axis of Vzz holds 1.65 electrons, and the two across it 1.63 each on average; O2's p orbital along the axis of Vzz holds 1.60 electrons, and the two across it 1.62 each on average; O3's p orbital along the axis of Vzz holds 1.72 electrons, and the two across it 1.64 each on average. These counts move charge from anions to cations, so they compare only between sites with like neighbours, and to about 0.03 electron. In our tests an imbalance of under 0.2 electron followed the gradient poorly.", "Where the asymmetry is near 1, Vzz's sign and axis say little.", "The remaining notes are on the crystal's structure and ground state.", "The crystal lies 79 meV per atom above another structure of this formula, one built by analogy with a form of Nb₂O₅, in space group C2/c.", "Another structure of this formula, one from the Materials Project in space group C2/m, lies 65 meV per atom below the crystal."]}, "run_times": {"this_property": ["r²SCAN single point with electric field gradients (14 atoms, 192 k-points): 13 s on 4 vCPUs (AMD EPYC).", "r²SCAN single point (14 atoms, 192 k-points): 20 s on 4 vCPUs (AMD EPYC).", "Together these used 2.2 vCPU-minutes."]}}